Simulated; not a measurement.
{"formula": "K4Nb6O17", "space_group": "Pnma", "property": "a calculation that gave no result", "of": "the optical frequencies, with the atoms that move in each", "method": {"name": "lattice dynamics at Γ, starting from the crystal as relaxed in rVV10", "program": "VASP 6.6.1", "in_general": "The harmonic frequencies at the zone centre of the primitive cell are calculated in the ground state's own method and magnetic order, for a metal or an insulator. They leave out the longitudinal shift, anharmonicity and the rest of the zone, so they can't show that a crystal is stable. Against 15 or more crystals' measurements, r²SCAN's and HSE06's highest frequency was typically 2 or 3% off, more if soft. Our DFT code gives the force constants, or VASP the forces on displaced atoms, from which our own scripts take them. The scripts impose the crystal's symmetry and the acoustic sum rule, and find the modes."}, "notes": ["Its times may leave out other runs that it had begun."], "structure": {"cell": {"a": 33.021, "b": 7.899, "c": 6.548}, "sites": [["K", "4c", 0.0203, 0.25, 0.219], ["K", "4c", 0.0848, 0.25, 0.6673], ["K", "4c", 0.2172, 0.25, 0.3467], ["K", "4c", 0.28, 0.25, 0.8443], ["Nb", "4c", 0.4057, 0.25, 0.3586], ["Nb", "4c", 0.453, 0.25, 0.8163], ["Nb", "8d", 0.1257, 0.0068, 0.2357], ["Nb", "8d", 0.1758, 0.0018, 0.7916], ["O", "4c", 0.0059, 0.25, 0.6254], ["O", "4c", 0.1197, 0.25, 0.2115], ["O", "4c", 0.1709, 0.25, 0.7754], ["O", "4c", 0.3421, 0.25, 0.2818], ["O", "4c", 0.3804, 0.25, 0.697], ["O", "4c", 0.4306, 0.25, 0.1071], ["O", "4c", 0.456, 0.25, 0.5122], ["O", "8d", 0.0671, 0.5116, 0.3085], ["O", "8d", 0.1081, 0.5115, 0.9104], ["O", "8d", 0.1491, 0.0046, 0.4965], ["O", "8d", 0.18, 0.5029, 0.091], ["O", "8d", 0.2271, 0.5259, 0.7067]], "relaxed_in": "rVV10", "starting_structure": "a measured one from the Crystallography Open Database"}, "notes_on_the_results": {"notes": ["It was stopped before it finished."]}, "run_times": {"this_calculation": ["VASP, rVV10 forces in one displaced cell for Γ phonons, unfinished (108 atoms, 12 k-points): 4.0 h on 16 vCPUs (AMD EPYC)."]}}